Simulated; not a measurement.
{"formula": "K2MoO4", "space_group": "C2/m", "property": "large polarons", "method": {"name": "r²SCAN, by Fröhlich's model and Feynman's solution of it, from the band masses, the Born charges and the vibrations at Γ", "program": "dft", "known_error": "In our tests on six simple semiconductors and halides, the electrons' coupling lay within 20% of the value that follows from measurements in five (listed by Devreese, arXiv:cond-mat/0004497) and was half of it in CuCl (whose measured phonon we took from memory), and holes, edges of d or f bands and compounds of Pb, Bi or Po weren't tested."}, "notes": ["Masses are in electron masses, at the polar phonons' energy from each band edge, and α is the Fröhlich coupling. The model leaves out short-range forces, which can trap a carrier whatever its α.", "Here k is in the reciprocal vectors of the cell that is given.", "The remaining notes are on the crystal's structure and ground state.", "In a wide-gap oxide of Ti, V, Nb, Ta, Mo or W, the gap in r²SCAN is typically 0 to 15% below the measured edge of absorption, by our tests."], "values": {"electron_frohlich_coupling": 9.71, "electron_polaron_binding_meV": null, "electron_polaron_mass_m_e": null, "hole_frohlich_coupling": 10.1, "hole_polaron_binding_meV": null, "hole_polaron_mass_m_e": null, "mean_longitudinal_polar_phonon_meV": 31}, "structure": {"cell": {"a": 12.344, "b": 6.052, "c": 7.513, "beta": 115.57}, "sites": [["K", "4i", 0.01, 0, 0.2352], ["K", "4i", 0.3443, 0, 0.2521], ["Mo", "4i", 0.3246, 0, 0.7751], ["O", "4i", 0.1682, 0, 0.6188], ["O", "4i", 0.4122, 0, 0.6405], ["O", "8j", 0.1422, 0.2616, 0.0746]], "relaxed_in": "r²SCAN", "starting_structure": "a measured one from the Crystallography Open Database"}, "ground_state": {"method": "r²SCAN", "program": "dft", "energy_above_hull_meV_per_atom": 0, "magnetic_order": "none"}, "notes_on_the_results": {"notes": ["ε∞ is 2.60 and ε₀ is 7.20, and 1/ε∞ − 1/ε₀, as a mean over directions, is 0.239. The longitudinal polar modes that screen most lie between 9 and 112 meV. One mean stands for them only roughly.", "Electrons, at the zone-boundary point k = (0, 0, 0.5): the conductivity mass is 3.0, and α uses ⟨√m⟩² = 3.5. Summed over the polar modes, α is 9.71, and with a mean phonon of 32 meV the length √(ħ/2mω) is 5.9 Å. The polaron is bound by 407 meV, and its mass is 520. With the band's anisotropy, the coupling adds to the polaron's mass, to first order, as α = 12.87 would in a round band. By direction and band, the masses run from about 1.7 to 29 or more, so one mass stands for them only roughly. The polaron's binding and mass count as no value, since so strongly coupled a carrier may well trap itself and hop, which a large polaron's model doesn't describe. Another valley at a point near k = (0, 0.49, 0), 0.13 eV further from the gap, is left out.", "Holes, at the zone-boundary point k = (1, 0, −0.5): the conductivity mass is 3.4, and α uses ⟨√m⟩² = 3.3. Summed over the polar modes, α is 10.14, and with a mean phonon of 30 meV the length √(ħ/2mω) is 6.1 Å. The polaron is bound by 418 meV, and its mass is 410. The polaron's binding and mass count as no value, since so strongly coupled a carrier may well trap itself and hop, which a large polaron's model doesn't describe. Another valley at a point near k = (0.17, 0, 0.37), 0.15 eV further from the gap, is left out.", "Each band within 0.12 eV of an edge is calculated out to 0.4 Å⁻¹ from it, and interpolated smoothly between the calculated directions. The conductivity mass is from the carriers' mean squared speed in those bands, by Boltzmann's weights. Their kT is set to two fifths of the phonons' energy, so that a parabolic band's current would be carried at that energy.", "For the coupling and the range of masses, a band is taken as a parabola in each direction, which understates α and the polaron's mass where it flattens further out. Where it doesn't reach the phonons' energy, the parabola is fitted where it comes nearest to that, and is rough. In the coupling, a split-off band counts by its Boltzmann factor at 300 K, or is left out if it's over 0.04 eV away and flat in some direction. A polaron's mass is the conductivity mass times the factor that Feynman's whole solution gives for the ellipsoid that best fits its band."]}, "run_times": {"this_property": ["r²SCAN DFPT Γ-point phonons, permittivity and Born charges with their ground state (14 atoms, 36 k-points, further k-points of its own for the field's response): 3.7 min on 4 vCPUs (AMD EPYC 7R43).", "r²SCAN single point with band energies, 2 runs (14 atoms, 36 k-points, bands at 105 k-points): 11 to 16 s each on 16 vCPUs (Intel Xeon).", "r²SCAN single point with band energies, 6 runs (14 atoms, 36 k-points): from 8 s (bands at 1 k-point) to 17 s (bands at 15 k-points) on 4 vCPUs (Intel Xeon), summing to 77 s.", "Together these used 27 vCPU-minutes."]}}